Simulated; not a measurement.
{"formula": "C12H8Cl2CoN4", "space_group": "Fdd2", "property": "band gap", "method": {"name": "HSE06, without phonons or spin–orbit coupling", "program": "dft", "known_error": "In our tests on 44 magnetic insulators of 3d metals, HSE06 missed the measured gap, mostly an edge of absorption, by 0.7 eV on average, and was usually too wide."}, "notes": ["The least direct gap is taken within one spin.", "HSE06's band edges were sought on its k-mesh, at points where the ground state's bands lie at or near their edges, and where its own levels pointed to a narrower gap. So a place that symmetry doesn't fix is usually taken from those bands, and is only rough.", "Excitations within a partly filled d shell can absorb light far below this gap.", "Coordinates of k are in the reciprocal axes of the conventional cell.", "The remaining notes are on the crystal's structure and ground state.", "r²SCAN+rVV10 can choose the wrong magnetic order, or give one to a crystal that really has none."], "caution": "The crystal's structure or ground state is in some doubt; see the notes after the results.", "structure": {"cell": {"a": 25.915, "b": 26.931, "c": 3.555}, "sites": [["Co", "8a", 0, 0, 0], ["C", "16b", 0.0022, 0.1111, 0.0371], ["C", "16b", 0.0149, 0.3409, 0.6165], ["C", "16b", 0.0226, 0.1974, 0.1484], ["C", "16b", 0.0676, 0.3323, 0.6734], ["C", "16b", 0.0806, 0.4194, 0.5667], ["C", "16b", 0.1004, 0.3727, 0.6439], ["N", "16b", 0.0299, 0.4274, 0.518], ["N", "16b", 0.0545, 0.2272, 0.1787], ["H", "16b", 0.0427, 0.1031, 0.9917], ["H", "16b", 0.0818, 0.2955, 0.7385], ["H", "16b", 0.1053, 0.4517, 0.5454], ["H", "16b", 0.1085, 0.1177, 0.4353], ["Cl", "16b", 0.0599, 0.0244, 0.5095]], "relaxed_in": "r²SCAN+rVV10", "starting_structure": "a measured one from the Crystallography Open Database"}, "values": {"band_gap_eV": 3.33, "gap_type": "indirect", "valence_top_at": "Γ", "conduction_bottom_at": "near k = (0.29, 0, 0.5)", "least_direct_gap_eV": 3.5, "least_direct_gap_at": "zone-boundary point k = (0.5, 0.5, 0.5)"}, "ground_state": {"method": "r²SCAN+rVV10", "program": "dft", "energy_above_hull_meV_per_atom": 281, "band_gap_eV": 1.69, "magnetic_order": "ferromagnetic", "kind_of_order_is_decided_in_this_method": false}, "notes_on_the_results": {"notes": ["Both edges belong to the majority spin.", "The remaining notes are on the crystal's structure and ground state.", "The crystal's relaxation began in space group Cc with 54 atoms in the primitive cell, and ended within 0.03 Å of the higher symmetry of space group Fdd2.", "The magnetic order is undecided, since the lowest states are too close to rank with confidence."]}, "run_times": {"this_property": ["HSE06 single point with band energies (54 atoms, 15 k-points, bands at 6 k-points, spin-polarised): 3.0 min on 32 vCPUs (AMD EPYC)."]}}